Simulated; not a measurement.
{"formula": "TaRhGe", "space_group": "F-43m", "property": "piezoelectric response", "method": {"name": "r²SCAN, from the Berry phases and stresses of strained cells, the Born charges and the vibrations at Γ, at 0 K", "program": "dft", "known_error": "In our tests of r²SCAN on three crystals like wurtzite, d₃₃ was 2 to 20% from the measured one, and a soft crystal's coefficients, or those whose electrons' and atoms' parts largely cancel, can be much further off."}, "notes": ["The coefficients are the independent ones of one domain, in Voigt's notation, with x along a and y in the plane of a and b. e is for a held strain, and d for a free crystal. Both change sign in the inverted crystal.", "The values leave out spin–orbit coupling.", "The remaining notes are on the crystal's structure and ground state.", "In an intermetallic compound, boride, carbide or silicide of a transition metal, the gap in r²SCAN can be too wide as well as too narrow."], "caution": "Some of these results are doubtful; see the notes after them.", "structure": {"cell": {"a": 5.935}, "sites": [["Ta", "4a", 0, 0, 0], ["Rh", "4c", 0.25, 0.25, 0.25], ["Ge", "4b", 0.5, 0.5, 0.5]], "relaxed_in": "r²SCAN", "starting_structure": "a calculated one from the Alexandria database"}, "values": {"largest_longitudinal_e_C_per_m2": 0.04, "largest_longitudinal_d_pC_per_N": 0.2, "largest_shear_d_pC_per_N": 0.3, "size_of_hydrostatic_d_pC_per_N": 0.0, "largest_longitudinal_g_mV_m_per_N": 0.8, "largest_thickness_coupling_k2_percent": 0.0, "largest_shear_thickness_coupling_k2_percent": 0.0, "largest_clamped_film_e31f_C_per_m2": 0.03, "largest_harvesting_figure_GPa": 0.0, "e_C_per_m2": {"e14": 0.03}, "d_pC_per_N": {"d14": 0.3}, "elastic_constants_GPa": {"C11": 274, "C12": 164, "C44": 101}}, "ground_state": {"method": "r²SCAN", "program": "dft", "energy_above_hull_meV_per_atom": 0, "magnetic_order": "none"}, "notes_on_the_results": {"notes": ["The longitudinal e is largest in size along [111], at +0.04 C/m². Of that, −0.40 comes from the electrons with the atoms held, and +0.44 from the atoms' shifts, to which the vibration at 182 cm⁻¹ (55% Ge and 40% Ta, by kinetic energy) gives +0.65.", "A plate's most nearly longitudinal thickness vibration has a coupling k² of under 0.1%, however the plate is cut. A shear thickness vibration's k² is under 0.1% in any cut.", "In a film that its substrate holds in the plane, the transverse coefficient e₃₁,f, which is the charge on its faces for a stretch in the plane, is up to 0.03 C/m² in size, with the film's normal along (x, y, z) = (0.55, 0.55, 0.63). The harvesting figure e₃₁,f²/ε is under 0.1 GPa.", "In size, the largest longitudinal d is 0.2 pC/N, along [111]. The largest voltage coefficient g of a plate with electrodes on its faces, which is d over the free crystal's permittivity, both along its normal, is 0.8 mV m/N, along [111]. The largest shear coefficient of any cut is 0.3 pC/N in size, with the field along [001], and the shear in the plane normal to the field. The crystal isn't polar, so an equal pressure on all sides gives no polarisation.", "No total e here reaches 0.1 C/m², and two programs' values can differ by 0.02 C/m², so e and the figures that follow from it are rough."]}, "run_times": {"this_property": ["r²SCAN DFPT Γ-point phonons, permittivity and Born charges with their ground state (3 atoms, 7×7×7 k-mesh, further k-points of its own for the field's response): 30 s on 4 vCPUs (Intel Xeon).", "r²SCAN single point with Berry-phase polarisation, 3 runs (3 atoms, 8×8×8 k-mesh): 7 to 12 s each on 4 vCPUs (Intel Xeon), summing to 30 s.", "Together these used 4.0 vCPU-minutes."]}}